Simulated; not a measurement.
{"formula": "Cs2Ge2Se5", "space_group": "C2/c", "property": "orbital make-up of the electronic states", "method": {"name": "r²SCAN+rVV10, with Löwdin's projections of the states", "program": "our DFT code", "known_error": "In our tests on 61 crystals, our DFT code and VASP agreed within 0.05 eV on a centre and 1 point on a share nine times in ten, but another choice of orbitals often changes a share by 10 to 60% of itself, and typically moves a centre by 0.1 eV, or by 0.3 for an early metal's d and 0.7 for a metal's p."}, "notes": ["Our DFT code projects the states on free atoms' orbitals, made orthogonal by Löwdin's method, and our own script averages over energy, so counts and shares are approximate.", "A shell's centre is the mean energy of the middle 80% of its filled states, over all its element's atoms, and its marks are the means around their 10% and 90% points. Its count includes its share of the bonds, so a formally empty shell has one too.", "Energies are from the valence-band top, and states are counted down to −17 eV. A shell may have gaps between its marks, so its centre is a mean and needn't be a level. Weight in a distant band can pull a mark far out, and the centre too.", "The shares of the highest filled and the lowest empty state are means over any states that are degenerate with them. Those within 0.3 eV can differ, since a flatter band nearby can outweigh that state.", "The rest of the states lies in shells that aren't named, such as most elements' outer s, or in no orbital, as between the atoms. Most metals' empty p shells aren't projected on, so their neighbours' counts and shares take in part of that weight.", "The empty d shell of Cs isn't projected on, so the other atoms' shares take in part of that weight.", "These states are calculated without spin–orbit coupling, which would split Cs 5p and Se 4p.", "The remaining notes are on the crystal's structure and ground state.", "The gap in r²SCAN+rVV10 is typically 20 to 30% too narrow, by our tests."], "values": {"filled_shells": {"Cs 5p": {"electrons_per_atom": 6.0, "centre_eV": -7.69, "lower_mark_eV": -7.9, "upper_mark_eV": -7.4}, "Ge 4s": {"electrons_per_atom": 1.3, "centre_eV": -9.47, "lower_mark_eV": -14.0, "upper_mark_eV": -6.2}, "Ge 4p": {"electrons_per_atom": 2.3, "centre_eV": null, "lower_mark_eV": null, "upper_mark_eV": -2.2}, "Se 4p": {"electrons_per_atom": 4.6, "centre_eV": -1.76, "lower_mark_eV": -5.2, "upper_mark_eV": -0.3}}, "shares_within_0.3_eV_of_the_valence_band_top_percent": {"Se 4p": 96, "Ge 4p": 1, "the rest": 3}, "shares_within_0.3_eV_of_the_conduction_band_bottom_percent": {"Se 4p": 53, "Ge 4s": 29, "Ge 4p": 4, "the rest": 15}, "shares_of_the_highest_filled_state_percent": {"Se 4p": 97, "the rest": 2}, "shares_of_the_lowest_empty_state_percent": {"Se 4p": 41, "Ge 4s": 24, "the rest": 34}}, "structure": {"cell": {"a": 16.296, "b": 16.477, "c": 9.784, "beta": 107.92}, "sites": [["Cs", "8f", 0.1342, 0.0703, 0.1366], ["Cs", "8f", 0.1528, 0.364, 0.3851], ["Ge", "8f", 0.0658, 0.2034, 0.6218], ["Ge", "8f", 0.108, 0.3701, 0.9046], ["Se", "4e", 0, 0.5451, 0.25], ["Se", "4e", 0, 0.8861, 0.25], ["Se", "8f", 0.0444, 0.2828, 0.0384], ["Se", "8f", 0.1157, 0.1282, 0.4705], ["Se", "8f", 0.177, 0.284, 0.7746], ["Se", "8f", 0.2105, 0.4442, 0.0642]], "relaxed_in": "r²SCAN+rVV10", "starting_structure": "a calculated one from the Open Quantum Materials Database"}, "ground_state": {"method": "r²SCAN+rVV10", "program": "our DFT code", "energy_above_hull_meV_per_atom": 0, "magnetic_order": "none"}, "notes_on_the_results": {"notes": ["Part of Ge 4p lies far down, among the s bands, which pull its lower mark down to −12.7 eV, and can pull its centre too, which comes out at −5.33 eV, so neither is given as a value.", "The highest energy at which Cs 5p holds most of the states is −7.27 eV, and the next band begins 0.90 eV above that."]}, "run_times": {"this_property": ["Our DFT code, r²SCAN+rVV10 single point with density of states (36 atoms, 3×3×3 k-mesh, 150-point k-mesh for the density of states): 6.6 min on 16 vCPUs (Intel Xeon)."]}}